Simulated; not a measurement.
{"formula": "CuRh2S4", "space_group": "Fd-3m", "property": "sound speeds, the Debye temperature, and rough estimates of the thermal conductivity", "method": {"name": "Christoffel's equation for sound, starting from the crystal as relaxed in r²SCAN+D3", "program": "dft", "run_in": "r²SCAN+D3", "by_quantity": ["Debye temperature, longitudinal speed of sound, transverse speed of sound: r²SCAN+D3, from the elastic constants"], "in_general": "The elastic constants, from strained cells in the ground state's own method, give the speeds and the Debye temperature. Cahill's model gives the conductivity of a glass, and Slack's formula a rough one for the crystal, with no scattering calculated and the anharmonicity guessed from Poisson's ratio. In our test on 51 measured crystals, with r²SCAN's elastic constants, Slack's was typically off by a factor of 2.6, either way. The ground state's own program gives the stresses. Our own scripts fit the elastic constants to them, and apply the published formulas."}, "structure": {"origin_choice": 2, "cell": {"a": 9.753}, "sites": [["Cu", "8a", 0.125, 0.125, 0.125], ["Rh", "16d", 0.5, 0.5, 0.5], ["S", "32e", 0.2584, 0.2584, 0.2584]], "relaxed_in": "r²SCAN+D3", "starting_structure": "a measured one from the Crystallography Open Database"}, "values": {"longitudinal_sound_speed_of_a_polycrystal_in_km/s": 5.54, "shear_sound_speed_of_a_polycrystal_in_km/s": 2.53, "Debye_mean_of_the_sound_speeds_in_km/s": 2.84, "highest_sound_speed_in_any_direction_in_km/s": 5.73, "lowest_sound_speed_in_any_direction_in_km/s": 2.34, "acoustic_impedance_of_a_polycrystal_in_MRayl": 31.5, "Debye_temperature_from_the_elastic_constants_in_K": 332, "least_lattice_thermal_conductivity_at_300_K_by_Cahill's_model_in_W/(m_K)": 0.81, "lattice_thermal_conductivity_at_300_K_by_Slack's_formula_in_W/(m_K)": null}, "notes_on_the_results": {"notes": ["Sound, from the elastic constants by the DFT code's r²SCAN+D3: in a polycrystal 5.54 km/s lengthwise and 2.53 in shear, from a bulk modulus of 126 GPa, a shear modulus of 36.3 GPa and a density of 5.69 g/cm³. Its acoustic impedance is 31.5 MRayl.", "The three waves' speeds in km/s are 5.73, 2.34 and 2.34 along a. Over all directions they range from 2.34 to 5.73.", "Debye temperature: 332 K, from a mean speed of 2.84 km/s, which is over the single crystal's directions and weights the slowest waves most.", "Cahill's model gives 0.81 W/(m K) at 300 K for the conductivity that its lattice would have as a glass, which is roughly the least that it could have.", "In r²SCAN+D3 it is a metal, whose electrons carry and scatter heat, so Slack's estimate is left out."]}, "run_times": {"this_calculation": ["r²SCAN+D3 relaxation in a fixed cell for the elastic constants, 2 runs (14 atoms, 10×10×10 k-mesh): 85 s (6 steps) and 2.4 min (4 steps) on 16 vCPUs."]}}